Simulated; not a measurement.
{"formula": "C10H12N4O4", "space_group": "P2_1", "property": "spin–orbit splittings at the band edges", "method": {"name": "r²SCAN with spin–orbit coupling", "program": "dft", "known_error": "In our tests on 11 semiconductors with no atom heavier than tellurium, r²SCAN's split-off energies were typically 5% under the measured ones (in Carrier and Wei, arXiv:cond-mat/0403409), while its gaps are usually too narrow, and its spin splittings have had only one test against measurement (Sakano et al., arXiv:1205.3005)."}, "notes": ["The bands, and so the gap, were made self-consistent with spin–orbit coupling, with no atom moved.", "Coordinates of k are in the reciprocal axes of the conventional cell.", "The remaining notes are on the crystal's structure and ground state.", "In a crystal of molecules, the gap in r²SCAN+rVV10 was typically 35 to 45% narrower than by G₀W₀ in our tests."], "structure": {"cell": {"a": 4.883, "b": 9.269, "c": 11.198, "beta": 92.27}, "sites": [["C", "2a", 0.0145, 0, 0.3144], ["C", "2a", 0.0174, 0.6462, 0.0508], ["C", "2a", 0.1179, 0.5906, 0.5902], ["C", "2a", 0.2144, 0.4775, 0.7795], ["C", "2a", 0.2535, 0.8307, 0.693], ["C", "2a", 0.2974, 0.6816, 0.2102], ["C", "2a", 0.3336, 0.6783, 0.6629], ["C", "2a", 0.3677, 0.8328, 0.0338], ["C", "2a", 0.4036, 0.264, 0.6634], ["C", "2a", 0.433, 0.7929, 0.1542], ["H", "2a", 0.0308, 0.1634, 0.4543], ["H", "2a", 0.0313, 0.4295, 0.2203], ["H", "2a", 0.1027, 0.9008, 0.3513], ["H", "2a", 0.0801, 0.7724, 0.9017], ["H", "2a", 0.156, 0.0943, 0.9952], ["H", "2a", 0.1451, 0.4698, 0.8707], ["H", "2a", 0.1749, 0.0611, 0.2725], ["H", "2a", 0.2263, 0.8925, 0.6098], ["H", "2a", 0.2973, 0.5544, 0.4383], ["H", "2a", 0.2847, 0.2859, 0.5823], ["H", "2a", 0.4182, 0.88, 0.7483], ["H", "2a", 0.4753, 0.1822, 0.385], ["O", "2a", 0.0047, 0.8287, 0.7558], ["O", "2a", 0.2348, 0.4968, 0.5067], ["O", "2a", 0.385, 0.5994, 0.7737], ["O", "2a", 0.4775, 0.9244, 0.972], ["N", "2a", 0.0857, 0.6056, 0.1598], ["N", "2a", 0.1431, 0.7515, 0.9901], ["N", "2a", 0.3765, 0.345, 0.7628], ["N", "2a", 0.4036, 0.6642, 0.3239]], "relaxed_in": "r²SCAN+rVV10", "starting_structure": "a measured one from the Crystallography Open Database"}, "values": {"r²SCAN_gap_without_the_coupling_eV": 3.93, "r²SCAN_gap_with_the_coupling_eV": 3.93, "valence_top_at": "zone-boundary point k = (0.5, 0, −0.5)", "conduction_bottom_at": "near k = (0.5, 0.33, 0)", "valence_spin_splitting_meV": 0, "valence_spin_splitting_coefficient_α_eV_Å": "under 0.05", "conduction_spin_splitting_meV": 0}, "ground_state": {"method": "r²SCAN+rVV10", "program": "dft", "energy_above_hull_meV_per_atom": 222, "magnetic_order": "none"}, "notes_on_the_results": {"notes": ["Without the coupling, neither edge is a threefold level that lies clear of the other bands, so no split-off energy is given.", "Spins at the valence edge: the band's two branches lie within 1 meV of each other. Near the zone-boundary point k = (0.5, 0, −0.5) they have no splitting that is linear in k, or one with a coefficient under 0.05 eV Å.", "Spins at the conduction edge: the band's two branches lie within 1 meV of each other. The edge lies 0.113 Å⁻¹ from the zone-boundary point k = (0.5, 0.5, 0), where time reversal makes them meet, and 10 meV lower than the band there. That is more than the splitting, so the edge has been moved by something else, and no linear coefficient describes it.", "The remaining notes are on the crystal's structure and ground state.", "Another structure of this formula, a measured one (COD 1571264) in space group Ibam, made of separate C₅H₆O₂N₂ molecules, lies 67 meV per atom below the crystal."]}, "run_times": {"this_property": ["r²SCAN single point, 2 runs (60 atoms): 7 s (20 k-points) and 35 s (72 k-points) on 16 vCPUs (Intel Xeon).", "r²SCAN single point with band energies, 2 runs (60 atoms, 20 k-points): 39 s (bands at 31 k-points) and 69 s (bands at 75 k-points) on 16 vCPUs (Intel Xeon).", "r²SCAN+SOC single point with band energies (60 atoms, 20 k-points, with a search for the band edges over many further k-points): 4.2 min on 16 vCPUs (Intel Xeon).", "Together these used 1.8 vCPU-hours."]}}